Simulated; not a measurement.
{"formula": "HfTi3Nb", "space_group": "P-1", "property": "relaxed structure and formation energy", "method": {"name": "r²SCAN", "program": "dft", "known_error": "On alloys and other crystals with few anions or none in our tests, it missed measured formation enthalpies by 0.05 eV per atom and volumes by 1.5% on average. Its competing phases and elements may have used any of our builds. Put on one zero, their energies agreed within 0.13 meV per atom in nine of ten, but about one magnetic run in fifty ended in another state."}, "notes": ["A learned potential took the relaxation's first steps, and DFT finished it. No distortion of lower symmetry was looked for, except any that an order of spins or orbitals brings, so the crystal may be unstable against one.", "The values with spin–orbit coupling rest on a further run, with no atom moved. All the others leave it out.", "The hull is built from a list of measured and predicted phases of these elements, in the same method. Most of those were relaxed by a learned potential and then loosely by DFT, which in a few left the potential's cell as it was.", "In our tests the cohesive energies of 22 transition metals missed by 0.4 eV per atom on average, and a compound carries its elements' errors in proportion.", "The states at the Fermi level are averaged over about 0.1 eV.", "A label such as Ti1 counts that element's sites, in the structure's order.", "The formation energy is relative to hcp Hf, ω-Ti (lower in r²SCAN than its usual form) and bcc Nb.", "Our list of phases has no other structure of this formula, so none was compared."], "structure": {"cell": {"a": 2.932, "b": 5.644, "c": 11.656, "alpha": 81.25, "beta": 84.94, "gamma": 75.94}, "sites": [["Hf", "2i", 0.0674, 0.0225, 0.3041], ["Ti", "2i", 0.1949, 0.1516, 0.9104], ["Ti", "2i", 0.2254, 0.449, 0.7018], ["Ti", "2i", 0.3584, 0.2736, 0.4901], ["Nb", "2i", 0.4105, 0.359, 0.0992]], "relaxed_in": "r²SCAN", "before_relaxation": {"source": "a calculated one from the Alexandria database", "space_group": "P-1", "cell": {"a": 2.956, "b": 5.642, "c": 11.55, "alpha": 82.22, "beta": 85.54, "gamma": 75.83}, "sites": [["Hf", "2i", 0.0639, 0.0147, 0.3066], ["Ti", "2i", 0.1801, 0.1516, 0.9125], ["Ti", "2i", 0.2377, 0.4557, 0.7048], ["Ti", "2i", 0.3563, 0.2728, 0.4897], ["Nb", "2i", 0.4, 0.3554, 0.1025]]}}, "values": {"formation_energy_eV_per_atom": 0.071, "energy_above_hull_meV_per_atom": 81, "cohesive_energy_eV_per_atom": 5.3, "band_gap_eV": 0.0, "states_at_fermi_level_per_eV_per_atom": 1.16, "unenhanced_sommerfeld_coefficient_mJ_per_K2_per_mol_of_atoms": 2.74, "density_g_per_cm3": 7.47, "volume_Å3_per_atom": 18.46, "magnetic_order": "none", "formation_energy_with_spin_orbit_eV_per_atom": 0.068, "band_gap_with_spin_orbit_eV": 0.0, "states_at_fermi_level_with_spin_orbit_per_eV_per_atom": 1.16, "dimensions_of_bonding": 3, "is_polar": false, "nearest_neighbours_Å": {"Nb–Nb": 2.69, "Ti–Ti": 2.74, "Hf–Ti": 2.89}, "neighbours": {"Hf": "9 Ti at 2.89 to 3.26 Å, 2 Hf at 2.93 Å and 2 Nb at 3.07 and 3.27 Å", "Ti1": "5 Ti (1 at 2.74, 1 at 2.84 and 3 at 2.93 Å), 5 Nb at 2.83 to 3.23 Å and 2 Hf at 3.04 and 3.26 Å [distorted anticuboctahedron]", "Ti2": "6 Ti at 2.74 to 2.95 Å, 3 Hf (1 at 2.89, 1 at 2.96 and 1 at 3.00 Å) and 2 Nb at 3.01 and 3.08 Å", "Ti3": "8 Ti at 2.76 to 2.97 Å and 4 Hf at 3.05 to 3.12 Å [anticuboctahedron]", "Nb": "4 Nb (1 at 2.69, 2 at 2.93 and 1 at 3.42 Å), 7 Ti at 2.83 to 3.23 Å and 2 Hf at 3.07 and 3.27 Å"}, "lowest_mixture_of_other_formulas": [{"formula": "HfTi2", "space_group": "P6/mmm", "share_of_atoms": 0.6, "formation_energy_eV_per_atom": -0.017, "structure_is_from": "OQMD"}, {"formula": "Nb", "share_of_atoms": 0.2}, {"formula": "Ti", "share_of_atoms": 0.2}], "energy_above_that_mixture_meV_per_atom": 81}, "notes_on_the_results": {"notes": ["No lower state came from starting with parallel or opposed spins."]}, "run_times": {"relaxation_and_ground_state": ["The learned potential PET-MAD, first guess at the structure, which DFT may not use (10 atoms): 11 s on 4 vCPUs (AMD EPYC).", "r²SCAN single point (10 atoms, 56 k-points, spin-polarised): 70 s on 4 vCPUs (Intel Xeon).", "r²SCAN single point, 21 runs: from 6 s (10 atoms, 288 k-points, light settings) to 2.0 min (10 atoms, 264 k-points, spin-polarised, light settings) on 16 vCPUs, summing to 16 min.", "r²SCAN relaxation (10 atoms, 260 k-points, 11 steps): 49 s on 16 vCPUs (Intel Xeon).", "r²SCAN single point with band energies (10 atoms, 264 k-points, bands at 628 k-points): 31 s on 16 vCPUs (Intel Xeon).", "r²SCAN single point with density of states (10 atoms, 120 k-points, 960-point k-mesh for the density of states): 20 s on 16 vCPUs (Intel Xeon).", "r²SCAN+SOC single point with density of states (10 atoms, 120 k-points, 960-point k-mesh for the density of states): 85 s on 16 vCPUs (Intel Xeon).", "Together these used 5.1 vCPU-hours."]}}